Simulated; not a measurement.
{"formula": "TiTaNi14", "space_group": "P4/mmm", "property": "magnetic ground state among collinear orders", "method": {"name": "r²SCAN", "program": "dft", "known_error": "On metals of V to Ni other than oxides and halides in our tests, it told rightly whether a magnet has a net moment or is an antiferromagnet in 82 of 96, made strong magnets' net moments 14% too large on average, and gave moments to 13 of 22 that have no magnetic order. Its competing phases and elements may have used any of our builds. Put on one zero, their energies agreed within 0.13 meV per atom in nine of ten, but about one magnetic run in fifty ended in another state."}, "notes": ["The moments are spins alone, and a site's is that within a sphere whose radius is about 0.4 of its atom's shortest bond.", "A label such as Ni1 counts that element's sites, in the structure's order.", "The values with spin–orbit coupling rest on a further run, with no atom moved and the spins started along c. All the others leave it out.", "Moments that are too large can reverse the polarisation's sign, as they do in iron.", "In our tests r²SCAN made most magnetic metals' net moments too large, a few by over half. A weak moment can be several times too large, and even a large one may not be real."], "caution": "Some of these results are doubtful; see the notes after them.", "structure": {"cell": {"a": 5.029, "c": 7.057}, "sites": [["Ti", "1a", 0, 0, 0], ["Ta", "1c", 0.5, 0.5, 0], ["Ni", "1b", 0, 0, 0.5], ["Ni", "1d", 0.5, 0.5, 0.5], ["Ni", "2e", 0, 0.5, 0.5], ["Ni", "2f", 0, 0.5, 0], ["Ni", "8r", 0.2485, 0.2485, 0.2576]], "relaxed_in": "r²SCAN", "starting_structure": "a calculated one from the Alexandria database"}, "values": {"magnetic_order": "ferromagnetic", "kind_of_order_is_decided_in_this_method": true, "net_moment_μB_per_formula_unit": 5.56, "magnetisation_T": 0.36, "site_moments_μB": {"Ti": -0.15, "Ta": -0.08, "Ni1": 0.93, "Ni2": 0.98, "Ni3": [0.78, 0.69], "Ni4": [0.05, 0.02], "Ni5": 0.38}, "spin_polarisation_at_fermi_level_percent": -79, "with_spin_orbit": {"sizes_of_spin_moments_μB": {"Ni": {"from": 0.02, "to": 0.97}}, "net_spin_moment_μB_per_formula_unit": 5.45}, "without_it_on_the_same_k_points": {"sizes_of_spin_moments_μB": {"Ni": {"from": 0.02, "to": 0.97}}, "net_spin_moment_μB_per_formula_unit": 5.47}}, "ground_state": {"method": "r²SCAN", "program": "dft", "energy_above_hull_meV_per_atom": 33}, "notes_on_the_results": {"notes": ["By their coarse meshes of k-points, the list's energies can be several meV off.", "The polarisation is averaged over about 0.1 eV, and is negative since it favours the minority spin.", "This is the lowest state found from 60 collinear starts. The list's distances and energies, per magnetic atom, are from rougher runs with fewer k-points, on the structure relaxed from parallel spins. With the full k-points, and relaxed only where that promised a gain, the best other state lies 21 meV per magnetic atom higher. The list leaves out further states, from +107 up. The atoms that count as magnetic here are 2/7 of the Ni.", "In its magnetic order, a distortion shifts atoms by up to 0.01 Å, which is averaged out in the structure that is given."]}}